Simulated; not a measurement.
{"material": "amorphous SiO₂/largely crystalline HfO₂ with an oxide layer of 50% Rb and 50% Sr, at 10.9×10¹⁴ cations/cm²", "family": "thinner and thicker dipole layers between amorphous silica and largely crystalline hafnia", "design": {"dopant": "Rb", "codopant": "Sr", "share": 50, "cations": 12}, "added_cations_1e14_per_cm2": {"Rb": 5.44, "Sr": 5.44}, "method": "Learned potentials made this structure. NEP89 quenched the two films, and PET-MAD relaxed them, and then, with every mass set to 25 u, melted the middle of the stack at 5000 K, held it at 3200 K for 4.5 ps, cooled it to 1400 K in 9 ps and then to 100 K, and relaxed it. r²SCAN at 500 eV (PAW, Γ point, dipole correction) then relaxed it for up to 12 steps, towards 0.12 eV/Å. Atoms tagged 0 stayed where the potentials put them, and those tagged 2 moved as one body. The undoped stacks' and crystalline oxides' values were calculated beforehand in the DFT code, with the same PAW files. A threshold shift is the vacuum step of a blank, which is the same stack with a layer of HfO₂, less this stack's. The blank's layer has as many cations as this one. What HSE06 adds to the blank is taken from a blank with eight. No cell was tested for whether bonds still join the silica to the hafnia.", "check_against_measurements": "At this dose the method failed its check. With La, Al and Y, mean shifts from the blank were 0.37 V off, where predicting no shift gives 0.29, though the three came out in the measured order. From the stack with no layer, which wasn't the check's zero, they were 0.20 V off. The measured values were interpolated or scaled from other doses, and the other elements and quantities are unchecked at this one. No measured shift was compared for Rb. Measured with Sr alone, in other stacks: the most negative of five caps of unknown dose (Kirsch et al., Applied Physics Letters, 2008), whose shifts were 0.25 to 0.6 V in size (Sivasubramani et al., VLSI Symposium 2007).", "limits": "There is no silicon channel, gate metal or fixed charge, and the layer was put at the interface by hand. The potentials have no explicit long-range electrostatics. PET-MAD's energies favour large dipoles more than r²SCAN's do, so it probably exaggerates differences between layers. The slab's free faces can set its gap. The melt's height is fixed by an assumed volume for each oxide, which the added thickness mostly repeats.", "note": "This is one small glass. Its step scatters from glass to glass by 0.6 to 1.2 V, depending on the layer, so only the mean of many is a prediction. A state's shares are as the DFT code divides it among the atoms, and another division would give other shares.", "zero_of_the_shifts": "The blank only adds HfO₂ to HfO₂, which should shift nothing, yet its vacuum step lies 0.41 ± 0.05 V from that of the stack with no layer, for an unknown cause. So the zero of these shifts is unsure by about that much, and those from the blank were mostly more negative than the measured ones.", "threshold_shift_of_all_cells_V": {"mean": -2.36, "standard_error": 0.113, "cells": 120, "mean_from_the_stack_with_no_layer": -1.944}, "r2SCAN": {"vacuum_step_hafnia_less_silica_eV": 1.322, "slab_gap_eV": 2.447, "highest_filled_state_shares": {"Si": 0.0, "O": 0.91, "Hf": 0.01, "Sr": 0.05, "Rb": 0.04}, "lowest_empty_state_shares": {"Si": 0.25, "O": 0.66, "Hf": 0.0, "Sr": 0.02, "Rb": 0.08}, "threshold_shift_V": -3.235, "largest_force_left_eV_per_angstrom": 0.07, "dopants": {"Rb": {"effective_coordination_number": 5.06, "oxygen_bond_angstrom": 2.942, "share_of_its_oxygens_on_Si": 0.8, "share_of_its_oxygens_on_Hf": 0.16}, "Sr": {"effective_coordination_number": 4.33, "oxygen_bond_angstrom": 2.457, "share_of_its_oxygens_on_Si": 0.37, "share_of_its_oxygens_on_Hf": 0.63}}, "Si_O_Si_bridges": 43, "oxygens_on_one_Si": 10, "O_O_bonds": 0}, "structure_from_the_learned_potentials": {"cell_angstrom": [10.5, 10.5, 31.0], "elements": "Si O Si O O O O O O Si O O O O Si Si O Si O Si O O O O Si O Si Si O O Si O O Si Si Si O O O Si O Si O O O Si Si Si Si O O O O O O O O O O O Si Si O O Si O O Si O O O O O O O Hf Hf O O Hf O O O Hf O O Hf O Hf O O Hf O Hf O O Hf Hf O O Hf O O Hf O O O O Hf Hf Hf O O O O O Hf O Hf O O O O O O O O Hf Hf O O O Hf Hf Hf O O O O O O Hf Hf O Sr O Sr O O Rb Rb O Sr Rb O Rb Rb Sr Sr O Rb O O Sr O", "tags": "000101000011010100011110011110011111011001010010000110010001110111100011112121111121212121212111112212112121222211122122222112111221221212221222111111111111111111111", "positions_angstrom": [[9.522, 5.212, 6.644], [1.116, 10.161, 7.855], [8.882, 2.516, 6.637], [2.448, 3.222, 15.622], [2.77, 6.05, 5.812], [9.323, 5.927, 13.386], [8.828, 3.955, 5.86], [6.67, 3.954, 9.21], [2.35, 8.626, 5.93], [1.227, 9.735, 6.265], [9.69, 3.967, 15.117], [2.283, 9.147, 11.778], [7.623, 1.512, 6.37], [4.274, 8.457, 10.163], [9.323, 7.994, 6.584], [3.437, 4.472, 9.404], [2.025, 3.406, 5.549], [4.542, 7.228, 9.095], [2.175, 1.933, 7.6], [2.678, 4.683, 14.94], [8.58, 1.194, 10.727], [0.222, 1.3, 9.426], [0.644, 4.258, 12.626], [5.944, 7.46, 8.276], [6.15, 8.318, 6.896], [6.495, 8.138, 16.976], [1.377, 7.823, 11.68], [9.964, 7.918, 9.7], [2.766, 0.353, 9.8], [8.635, 5.38, 8.012], [1.447, 2.0, 6.143], [5.306, 10.254, 18.068], [6.399, 2.384, 11.09], [6.682, 9.312, 18.04], [10.408, 4.859, 14.018], [8.029, 2.598, 11.437], [1.71, 0.561, 5.422], [4.244, 3.102, 9.682], [4.5, 0.015, 11.85], [3.375, 7.465, 6.38], [9.518, 6.581, 5.802], [9.095, 7.275, 12.456], [7.717, 8.217, 6.476], [4.39, 5.764, 9.735], [3.365, 7.484, 8.005], [2.111, 4.739, 6.525], [2.08, 4.889, 12.146], [8.258, 4.146, 8.987], [6.875, 0.624, 7.536], [3.033, 4.495, 7.821], [9.944, 7.774, 8.09], [7.865, 8.065, 13.019], [0.059, 8.073, 12.59], [5.924, 9.937, 6.988], [8.842, 2.826, 8.235], [9.692, 9.477, 10.069], [4.935, 7.755, 5.925], [0.576, 4.932, 7.024], [10.242, 9.147, 5.896], [0.982, 7.548, 10.132], [9.296, 0.441, 9.503], [5.788, 2.689, 9.626], [5.98, 1.523, 8.529], [9.006, 7.08, 10.759], [3.514, 9.803, 10.874], [8.708, 3.86, 10.547], [8.008, 10.271, 17.951], [1.67, 0.915, 8.752], [10.326, 1.927, 6.265], [8.086, 10.448, 8.382], [2.186, 6.521, 12.187], [3.145, 4.421, 13.295], [1.466, 3.67, 21.649], [9.963, 1.255, 19.904], [1.433, 4.688, 25.574], [1.383, 0.026, 19.918], [8.438, 6.133, 24.044], [1.69, 5.017, 18.096], [8.441, 6.386, 21.866], [10.232, 7.789, 21.383], [6.672, 6.19, 19.944], [1.444, 8.935, 21.57], [6.681, 2.297, 23.568], [10.181, 2.57, 21.415], [1.427, 2.244, 25.511], [3.34, 1.238, 19.878], [3.182, 3.54, 25.15], [3.42, 6.464, 19.893], [6.683, 3.547, 25.154], [10.213, 9.202, 19.773], [4.936, 9.938, 25.57], [3.173, 2.526, 21.465], [10.18, 7.54, 23.553], [3.14, 7.853, 21.382], [8.429, 1.144, 21.932], [3.123, 9.198, 19.66], [8.508, 10.35, 20.201], [4.845, 10.386, 20.178], [6.686, 10.267, 23.757], [8.439, 9.945, 25.568], [6.63, 2.469, 21.466], [3.186, 5.011, 23.758], [4.958, 8.88, 21.526], [6.762, 7.644, 21.419], [10.183, 10.266, 23.746], [4.936, 3.667, 21.951], [3.181, 2.29, 23.562], [1.332, 0.788, 18.098], [4.936, 0.881, 24.048], [10.186, 8.794, 25.136], [1.434, 0.878, 24.035], [10.175, 2.294, 23.556], [1.414, 1.158, 21.743], [6.192, 3.606, 19.723], [3.323, 3.94, 19.945], [8.434, 2.252, 25.52], [4.936, 6.129, 24.047], [8.415, 4.431, 17.986], [3.188, 8.792, 25.14], [6.696, 7.545, 23.562], [3.19, 7.538, 23.558], [3.188, 10.263, 23.75], [4.93, 4.69, 25.578], [10.157, 6.426, 19.849], [5.906, 3.139, 16.314], [1.436, 7.497, 25.506], [4.904, 1.118, 21.909], [1.504, 5.108, 20.072], [8.544, 5.084, 19.877], [8.446, 7.501, 25.518], [6.685, 5.018, 23.764], [6.69, 0.982, 20.069], [8.434, 0.885, 24.042], [1.435, 6.124, 24.04], [4.969, 5.058, 20.507], [4.929, 2.247, 25.524], [1.474, 6.42, 21.806], [4.941, 7.498, 25.516], [8.435, 4.695, 25.575], [10.185, 5.011, 23.754], [5.014, 6.42, 21.985], [6.691, 8.795, 25.146], [10.182, 3.541, 25.146], [1.437, 9.938, 25.561], [7.152, 2.202, 18.002], [10.335, 3.89, 19.812], [3.219, 0.445, 16.839], [6.764, 8.89, 19.654], [2.308, 4.434, 10.589], [5.122, 2.306, 13.542], [0.438, 7.676, 17.346], [1.242, 5.528, 14.752], [3.871, 3.806, 17.51], [7.926, 9.79, 15.034], [2.94, 8.879, 16.147], [6.806, 9.406, 10.95], [0.431, 1.431, 12.677], [0.256, 3.259, 17.398], [7.452, 4.818, 15.793], [8.342, 3.645, 21.336], [4.128, 7.934, 13.911], [8.254, 2.572, 12.975], [3.774, 5.563, 15.726], [4.025, 7.506, 17.549], [8.435, 8.906, 21.617]]}, "structure_after_r2SCAN": {"cell_angstrom": [10.5, 10.5, 31.0], "elements": "Si O Si O O O O O O Si O O O O Si Si O Si O Si O O O O Si O Si Si O O Si O O Si Si Si O O O Si O Si O O O Si Si Si Si O O O O O O O O O O O Si Si O O Si O O Si O O O O O O O Hf Hf O O Hf O O O Hf O O Hf O Hf O O Hf O Hf O O Hf Hf O O Hf O O Hf O O O O Hf Hf Hf O O O O O Hf O Hf O O O O O O O O Hf Hf O O O Hf Hf Hf O O O O O O Hf Hf O Sr O Sr O O Rb Rb O Sr Rb O Rb Rb Sr Sr O Rb O O Sr O", "tags": "000101000011010100011110011110011111011001010010000110010001110111100011112121111121212121212111112212112121222211122122222112111221221212221222111111111111111111111", "positions_angstrom": [[9.522, 5.212, 6.644], [1.116, 10.161, 7.855], [8.882, 2.516, 6.637], [2.762, 3.228, 15.279], [2.77, 6.05, 5.812], [9.476, 6.02, 13.426], [8.828, 3.955, 5.86], [6.67, 3.954, 9.21], [2.35, 8.626, 5.93], [1.227, 9.735, 6.265], [9.942, 3.873, 14.89], [2.402, 9.256, 11.793], [7.623, 1.512, 6.37], [4.295, 8.454, 10.151], [9.323, 7.994, 6.584], [3.484, 4.471, 9.372], [2.025, 3.406, 5.549], [4.542, 7.228, 9.095], [2.175, 1.933, 7.6], [2.933, 4.73, 14.686], [8.554, 1.182, 10.671], [0.223, 1.302, 9.404], [0.71, 4.381, 12.442], [5.944, 7.46, 8.276], [6.15, 8.318, 6.896], [6.922, 8.212, 16.463], [1.49, 7.943, 11.65], [10.05, 7.946, 9.695], [2.802, 0.359, 9.746], [8.635, 5.38, 8.012], [1.447, 2.0, 6.143], [5.768, 10.398, 17.465], [6.45, 2.419, 11.106], [7.132, 9.441, 17.472], [10.602, 4.903, 13.904], [8.091, 2.577, 11.423], [1.71, 0.561, 5.422], [4.266, 3.1, 9.692], [4.665, 0.115, 11.669], [3.375, 7.465, 6.38], [9.518, 6.581, 5.802], [9.223, 7.316, 12.436], [7.717, 8.217, 6.476], [4.453, 5.752, 9.702], [3.365, 7.484, 8.005], [2.111, 4.739, 6.525], [2.148, 4.986, 11.982], [8.258, 4.146, 8.987], [6.875, 0.624, 7.536], [3.033, 4.495, 7.821], [9.944, 7.774, 8.09], [7.954, 8.087, 12.919], [0.161, 8.156, 12.551], [5.924, 9.937, 6.988], [8.842, 2.826, 8.235], [9.684, 9.48, 10.058], [4.935, 7.755, 5.925], [0.576, 4.932, 7.024], [10.242, 9.147, 5.896], [1.1, 7.727, 10.081], [9.307, 0.437, 9.492], [5.811, 2.679, 9.655], [5.98, 1.523, 8.529], [9.173, 7.038, 10.747], [3.595, 9.862, 10.829], [8.73, 3.86, 10.536], [8.452, 10.407, 17.333], [1.67, 0.915, 8.752], [10.326, 1.927, 6.265], [8.086, 10.448, 8.382], [2.298, 6.61, 12.047], [3.281, 4.464, 13.008], [1.934, 3.853, 21.129], [10.406, 1.496, 19.299], [1.918, 4.884, 25.014], [1.847, 0.192, 19.374], [8.923, 6.329, 23.484], [2.16, 5.138, 17.605], [8.941, 6.597, 21.301], [10.709, 8.007, 20.845], [7.144, 6.371, 19.433], [1.929, 9.144, 21.009], [7.166, 2.494, 23.008], [10.633, 2.753, 20.877], [1.911, 2.441, 24.952], [3.822, 1.47, 19.253], [3.667, 3.737, 24.591], [3.889, 6.66, 19.371], [7.168, 3.744, 24.595], [10.683, 9.414, 19.232], [5.421, 10.135, 25.011], [3.641, 2.71, 20.92], [10.665, 7.736, 22.993], [3.624, 8.053, 20.849], [8.912, 1.329, 21.353], [3.593, 9.403, 19.09], [8.976, 10.546, 19.631], [5.318, 10.592, 19.597], [7.171, 10.464, 23.198], [8.924, 10.141, 25.009], [7.086, 2.654, 20.901], [3.671, 5.208, 23.199], [5.438, 9.097, 20.949], [7.223, 7.854, 20.871], [10.667, 10.463, 23.187], [5.424, 3.868, 21.438], [3.666, 2.486, 23.003], [1.732, 0.868, 17.523], [5.421, 1.078, 23.489], [10.671, 8.99, 24.577], [1.919, 1.075, 23.476], [10.66, 2.49, 22.997], [1.888, 1.35, 21.162], [6.57, 3.748, 19.16], [3.782, 4.158, 19.477], [8.919, 2.448, 24.96], [5.421, 6.326, 23.487], [8.858, 4.688, 17.55], [3.672, 8.989, 24.581], [7.181, 7.742, 23.002], [3.674, 7.735, 22.998], [3.673, 10.46, 23.19], [5.415, 4.887, 25.019], [10.669, 6.662, 19.305], [6.314, 3.409, 15.906], [1.92, 7.693, 24.946], [5.367, 1.309, 21.321], [1.98, 5.31, 19.577], [9.051, 5.34, 19.426], [8.93, 7.698, 24.959], [7.17, 5.214, 23.205], [7.167, 1.168, 19.477], [8.919, 1.082, 23.482], [1.92, 6.321, 23.48], [5.443, 5.246, 19.999], [5.414, 2.444, 24.964], [1.958, 6.634, 21.27], [5.426, 7.694, 24.957], [8.92, 4.892, 25.016], [10.67, 5.208, 23.195], [5.48, 6.645, 21.436], [7.176, 8.991, 24.587], [10.666, 3.738, 24.587], [1.922, 10.135, 25.002], [7.696, 2.437, 17.453], [10.791, 4.124, 19.348], [3.624, 0.486, 16.342], [7.22, 9.076, 19.089], [2.274, 4.512, 10.429], [5.287, 2.454, 13.55], [0.796, 7.857, 16.755], [1.467, 5.546, 14.575], [4.302, 3.784, 17.169], [8.095, 10.279, 14.501], [3.309, 8.919, 15.614], [6.864, 9.325, 10.858], [0.65, 1.627, 13.108], [0.682, 3.305, 17.078], [7.743, 5.245, 15.558], [8.776, 3.838, 20.797], [4.615, 7.837, 13.586], [8.382, 2.465, 12.94], [4.1, 5.604, 15.33], [4.395, 7.606, 17.099], [8.894, 9.111, 21.046]]}, "run_times": ["melt and quench of 2 cells with the learned potential PET-MAD, 64 runs (165 atoms): 2,137 to 5,387 s each on 4 vCPUs (AMD EPYC, Intel Xeon).", "r²SCAN relaxation, 121 runs (165 atoms): 129 to 1,321 s each on 16 vCPUs (AMD EPYC, Intel Xeon).", "HSE06 single point, 4 runs (165 atoms): 450 to 978 s each on 16 vCPUs (AMD EPYC, Intel Xeon)."]}